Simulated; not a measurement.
{"formula": "Cs3PbCd2Cl9", "space_group": "P-3m1", "property": "electric field gradients and quadrupole couplings", "method": {"name": "r²SCAN+rVV10", "program": "dft", "known_error": "In our tests on 74 crystals, 83 quadrupole couplings of various elements lay typically 10% from the measured ones, and within 25% four times in five, though small ones can be far off."}, "notes": ["The gradients are for atoms at rest. Vzz is the tensor's principal value of largest size. A coupling is the size of eQVzz/h, for the isotope's tabulated quadrupole moment Q (Stone, IAEA, INDC(NDS)-0833, 2021). A site's number counts its element's sites in the structure's order.", "Spin–orbit coupling is left out, which can move the gradients at and beside Pb. In our tests it moved some heavy elements' by next to nothing, and Bi's in Bi₂Se₃ by over half.", "We haven't compared a gradient at Pb with measurement, so the known error doesn't cover it.", "The remaining notes are on the crystal's structure and ground state.", "Without spin–orbit coupling, the gap in r²SCAN+rVV10 of a halide of Tl or Pb is typically about 10% too narrow.", "With spin–orbit coupling a gap in r²SCAN+rVV10 is usually too narrow, so it needn't be nearer the real one than the gap without."], "values": {"sites": {"Cs1": {"Vzz_1e21_V_per_m2": 0.45, "asymmetry": 0.0, "isotope": "133Cs", "quadrupole_coupling_size_MHz": 0.037, "highest_NQR_line_MHz": 0.008}, "Cs2": {"Vzz_1e21_V_per_m2": -0.013, "asymmetry": 0.0, "isotope": "133Cs", "quadrupole_coupling_size_MHz": 0.001, "highest_NQR_line_MHz": 0.0002}, "Pb": {"Vzz_1e21_V_per_m2": -0.78, "asymmetry": 0.0}, "Cd": {"Vzz_1e21_V_per_m2": 0.31, "asymmetry": 0.0}, "Cl1": {"Vzz_1e21_V_per_m2": 12.4, "asymmetry": 0.01, "Vzz_axis": "towards a neighbouring Cd", "isotope": "35Cl", "quadrupole_coupling_size_MHz": 24.5, "highest_NQR_line_MHz": 12.2}, "Cl2": {"Vzz_1e21_V_per_m2": 10.1, "asymmetry": 0.01, "Vzz_axis": "along its bonds to Cd and Pb", "isotope": "35Cl", "quadrupole_coupling_size_MHz": 20.0, "highest_NQR_line_MHz": 10.0}}}, "structure": {"cell": {"a": 7.551, "c": 9.286}, "sites": [["Cs", "1a", 0, 0, 0], ["Cs", "2d", "1/3", "2/3", 0.33], ["Pb", "1b", 0, 0, 0.5], ["Cd", "2d", "1/3", "2/3", 0.844], ["Cl", "3e", 0.5, 0, 0], ["Cl", "6i", 0.1734, 0.8266, 0.6782]], "relaxed_in": "r²SCAN+rVV10", "starting_structure": "a calculated one from the Alexandria database"}, "ground_state": {"method": "r²SCAN+rVV10", "program": "dft", "energy_above_hull_meV_per_atom": 8, "magnetic_order": "none"}, "notes_on_the_results": {"notes": ["By Löwdin's projections, Cl1's p orbital along the axis of Vzz holds 1.80 electrons, and the two across it 1.91 each on average; Cl2's p orbital along the axis of Vzz holds 1.75 electrons, and the two across it 1.90 each on average. These counts move charge from anions to cations, so they compare only between sites with like neighbours, and to about 0.03 electron. In our tests an imbalance of under 0.2 electron followed the gradient poorly."]}, "run_times": {"this_property": ["r²SCAN+rVV10 single point with electric field gradients (15 atoms, 100 k-points): 31 s on 4 vCPUs (Intel Xeon).", "r²SCAN+rVV10 single point (15 atoms, 100 k-points): 59 s on 4 vCPUs (Intel Xeon).", "Together these used 6.0 vCPU-minutes."]}}